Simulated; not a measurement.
{"formula": "SrEuAuBi", "space_group": "F-43m", "property": "relaxed structure and formation energy", "method": {"name": "r²SCAN+rVV10", "program": "our DFT code"}, "notes": ["A learned potential took the relaxation's first steps, and DFT finished it. No distortion of lower symmetry was looked for, except any that an order of spins or orbitals brings, so the crystal may be unstable against one.", "The hull is built from a list of measured and predicted phases of these elements, in the same method. Most of those were relaxed by a learned potential and then loosely by DFT, which in a few left the potential's cell as it was.", "In our tests the cohesive energies of 22 transition metals missed by 0.4 eV per atom on average, and a compound carries its elements' errors in proportion.", "Without spin–orbit coupling, which lowers free atoms of Tl, Pb, Bi and Po, the cohesive energy is too high.", "Our list of phases has no other structure of this formula, so none was compared.", "r²SCAN can make the volume of a compound of divalent Eu 5% too small."], "caution": "Some of these results are doubtful; see the notes after them.", "structure": {"cell": {"a": 7.822}, "sites": [["Sr", "4a", 0, 0, 0], ["Eu", "4b", 0.5, 0.5, 0.5], ["Au", "4c", 0.25, 0.25, 0.25], ["Bi", "4d", 0.75, 0.75, 0.75]], "relaxed_in": "r²SCAN+rVV10", "before_relaxation": {"source": "a calculated one from the Alexandria database", "space_group": "F-43m", "cell": {"a": 7.913}, "sites": [["Sr", "4a", 0, 0, 0], ["Eu", "4b", 0.5, 0.5, 0.5], ["Au", "4c", 0.25, 0.25, 0.25], ["Bi", "4d", 0.75, 0.75, 0.75]]}}, "values": {"formation_energy_eV_per_atom": -0.963, "energy_above_hull_meV_per_atom": 52, "cohesive_energy_eV_per_atom": 3.64, "band_gap_eV": 0.0, "states_at_fermi_level_per_eV_per_atom": 0.04, "unenhanced_sommerfeld_coefficient_mJ_per_K2_per_mol_of_atoms": 0.09, "density_g_per_cm3": 8.96, "volume_Å3_per_atom": 29.91, "magnetic_order": "ferromagnetic", "kind_of_order_is_decided_in_this_method": true, "net_moment_μB_per_formula_unit": 7.0, "formation_energy_with_spin_orbit_eV_per_atom": -0.944, "band_gap_with_spin_orbit_eV": 0.0, "states_at_fermi_level_with_spin_orbit_per_eV_per_atom": null, "dimensions_of_bonding": 3, "is_polar": false, "nearest_neighbours_Å": {"Eu–Bi": 3.39, "Sr–Au": 3.39}, "neighbours": {"Sr": "4 Au at 3.39 Å, 4 Bi at 3.39 Å and 6 Eu at 3.91 Å", "Eu": "4 Bi at 3.39 Å, 4 Au at 3.39 Å and 6 Sr at 3.91 Å", "Au": "4 Sr at 3.39 Å and 4 Eu at 3.39 Å", "Bi": "4 Eu at 3.39 Å and 4 Sr at 3.39 Å"}, "shortest_distances_of_other_pairs_Å": {"Au–Bi": 3.91}, "lowest_mixture_of_other_formulas": [{"formula": "Sr5AuBi3", "space_group": "P6_3/mcm", "share_of_atoms": 0.45, "formation_energy_eV_per_atom": -1.093, "structure_is_from": "our own calculations"}, {"formula": "Eu4Bi3", "space_group": "I-43d", "share_of_atoms": 0.233, "formation_energy_eV_per_atom": -1.138, "structure_is_from": "the Materials Project"}, {"formula": "EuAu2", "space_group": "Imma", "share_of_atoms": 0.2, "formation_energy_eV_per_atom": -0.801, "structure_is_from": "the Materials Project"}, {"formula": "Eu3Au4", "space_group": "R-3", "share_of_atoms": 0.117, "formation_energy_eV_per_atom": -0.83, "structure_is_by_analogy": true}], "energy_above_that_mixture_meV_per_atom": 52}, "notes_on_the_results": {"notes": ["The values with spin–orbit coupling rest on a further run, with no atom moved and the spins started along c. All the others leave it out. In our tests on six compounds, our DFT code and VASP differed by 0.01 eV per atom on average in the coupling's effect on the formation energy. The states vary steeply with energy near the Fermi level, so their average can be far from the density at that level itself.", "The states at the Fermi level are averaged over about 0.1 eV. Its bands overlap so little that this average may be what gives it most of them, so they and the Sommerfeld coefficient are only rough.", "The formation energy is relative to fcc Sr (ferromagnetic in r²SCAN+rVV10, unlike the real metal; the moments lower that metal by about 8 meV per Sr atom), distorted bcc Eu (antiferromagnetic in r²SCAN+rVV10), fcc Au and rhombohedral Bi.", "Any gap is under 0.05 eV, as the valence and conduction bands touch or nearly do. They are at most 0.03 eV apart. r²SCAN puts europium's filled 4f states too high, which often closes a gap, and then makes its magnetic order unreliable. In that functional the crystal's electrons nearly fill whole bands, so the real one may well be a semiconductor.", "With spin–orbit coupling any gap is at most 0.02 eV.", "r²SCAN+rVV10 can choose the wrong magnetic order in a metal."], "on_the_method": {"known_error": "On compounds with a large volume per atom in our tests, it missed measured formation enthalpies by 0.06 eV per atom and volumes by 1.7% on average. Its competing phases and elements may have used any of our builds. Put on one zero, their energies agreed within 0.13 meV per atom in nine of ten, but about one magnetic run in fifty ended in another state."}}, "run_times": {"relaxation_and_ground_state": ["The learned potential PET-OMat, first guess at the structure, which DFT may not use (4 atoms): 5 s on 4 vCPUs (AMD EPYC).", "Our DFT code, r²SCAN+rVV10 single point, 9 runs (spin-polarised): from 5 s (4 atoms, 6×6×6 k-mesh, light settings) to 53 s (8 atoms, 216 k-points) on 4 vCPUs, summing to 2.7 min.", "Our DFT code, r²SCAN+rVV10 single point (16 atoms, 64 k-points, spin-polarised, light settings): 17 s on 16 vCPUs (Intel Xeon).", "Our DFT code, r²SCAN+rVV10 relaxation (4 atoms, 6×6×6 k-mesh, spin-polarised, 4 steps): 25 s on 4 vCPUs (Intel Xeon).", "Our DFT code, r²SCAN+rVV10 single point with band energies, 5 runs (4 atoms, 432 k-points, spin-polarised): from 9 s (bands at 23 k-points) to 32 s (bands at 42 k-points) on 4 vCPUs, summing to 1.9 min.", "Our DFT code, r²SCAN+rVV10 single point with band energies (4 atoms, 432 k-points, bands at 236 k-points, spin-polarised): 37 s on 16 vCPUs (Intel Xeon).", "Our DFT code, r²SCAN+rVV10 single point with density of states (4 atoms, 11×11×11 k-mesh, spin-polarised): 1.8 min on 4 vCPUs (Intel Xeon).", "Our DFT code, r²SCAN+rVV10+SOC single point with density of states (4 atoms, 11×11×11 k-mesh): 6.0 min on 16 vCPUs (Intel Xeon).", "Our DFT code, r²SCAN+rVV10+SOC single point with band energies (4 atoms, 11×11×11 k-mesh, bands at 17 k-points): 42 s on 16 vCPUs (Intel Xeon).", "Together these used 2.5 vCPU-hours."]}}